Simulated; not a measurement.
{"series": "The hops that limit the travel of guests between the sites in wurtzite BeO, at the charge -1", "what_changes": "the guest", "about": "These values are gathered from the members' own records, and the series may have further members that aren't given here. A pair of members is compared in the methods that have both. The methods disagree on it if two put it in opposite orders, each by more than any stated margin, and it's otherwise too close to tell if one is within that margin. Signs are counted likewise. A percentage is null where the mean size is within the margin. Agreement between methods doesn't show that they're right.", "quantities": [{"quantity": "the migration volume, in Å³", "methods_and_checks": ["Plane-wave PAW DFT, from supercells' stresses, with each method on its own lattice. This kind missed its check against measurements. The main methods missed five measured migration volumes, all small, by 93% of their mean size on average. Only one was in a host with a gap, germanium, where r²SCAN has the right sign but over twice the size. No saddle's anisotropy was checked. A migration volume can depend on the supercell's size, mostly in oxides and Ge. In r²SCAN a larger supercell changed 13 of 77 migration volumes by over 10% and 0.5 Å³, with a median of 19% among those. Ten of them were among the 32 in oxides, and two among the five in Ge."], "members": [{"member": "an interstitial As"}, {"member": "an interstitial Br", "note": "The atom that moves most is O. In its lowest form the added Br has taken a site of O, and the lattice nearby has made room for the O that it ousted."}, {"member": "an interstitial Cl", "note": "In its lowest form the added Cl has taken a site of O, and the lattice nearby has made room for the O that it ousted."}, {"member": "an interstitial F"}, {"member": "an interstitial H"}, {"member": "an interstitial N", "r²SCAN": 0.0}, {"member": "an interstitial P"}, {"member": "an interstitial Sb"}]}]}